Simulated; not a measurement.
{"what": "the F 1s, Si 2p and O 1s XPS lines at a defect", "defect": "a vacancy of O", "passivant": "2 F", "place": "5.7 Å into the amorphous SiO₂ from interface 2, amorphous InGaZnO₄ over amorphous SiO₂", "stack": "amorphous SiO₂ on amorphous InGaZnO₄ (model 2)", "series": ["XPS lines: 2 F at the O vacancy of amorphous SiO₂ in a stack of amorphous SiO₂ on amorphous InGaZnO₄ (model 2), by its depth at interface 2, amorphous InGaZnO₄ over amorphous SiO₂"], "model": "The clean cell has 245 atoms and is 11.0 × 11.0 Å in the plane. It repeats 14 Å of amorphous InGaZnO₄ and 13 Å of amorphous SiO₂, with no vacuum. The periodic stack has 14 Å of amorphous InGaZnO₄ and 13 Å of amorphous SiO₂, with two abrupt interfaces and no hydrogen. Both glasses were melted and quenched together, with walls to keep their cations from mixing, on the learned potential NEP89, and then annealed on the learned potential PET-MAD, while a restraint kept the layers from polarising along the normal. This one was chosen from 8 that r²SCAN relaxed, by their energies, gaps, built-in fields and odd coordinations. r²SCAN aged it by keeping whichever of 280 local disturbances lowered it, and relaxed its atoms and its period at a fixed area. It is one model of many possible local structures.", "method": "XPS binding energies by ΔSCF in VASP 6.6.1, with plane waves to 420 eV and PAW potentials, in the screened hybrid HSE06, the meta-GGA r²SCAN and the GGA PBEsol, each self-consistent. A binding energy is the total energy with one core electron taken from one atom, less the ground state's, with the atoms held. The valence electrons relax about the hole. The hole is spherical and has no spin, and the other core electrons are frozen, so there are no multiplets, spin–orbit splittings, satellites or widths. The structures were relaxed beforehand in our DFT code's HSE06. The runs have the one k-point (¼, ¼, ¼). The electron leaves the cell, and the hole's periodic images are removed by this study's own solution of Komsa and Pasquarello's model, with the layers' calculated optical permittivities. That leaves a lone hole at its nearest interface, with the thick layer on each side going on for ever, and with any layer of under 8.5 Å between them as it is. No layer has free carriers. The defect has the lowest form that a search found near its site, from starts that were built by rule or proposed by learned potentials. It's named as it was built, and its bonds show what it became. Only a few of the added and near atoms have a hole. Most near ones were picked for a bond to an added atom or for the largest change of their potential in our DFT code, so they aren't typical. Each charge has the spin that a search for lower electronic states found in our DFT code, and keeps it with the hole. Of the charges that stayed at the defect, those given are up to three that HSE06 has lowest as the Fermi level crosses the upper half of the gap of amorphous InGaZnO₄, with the one at its top, and the neutral one of a bare O vacancy. None under −4 was tried, and those over +4 only for some impurities and added protons. The defect's own images are removed by that model too, with static permittivities, and its cell is lined up with the clean stack at the far atoms. The PAW files are F, Ga_d, In_d, O, Si_GW and Zn. VASP's warning from BRMIX comes once, as a charged cell's run starts from neutral atoms' densities, and is harmless there. Where mixing didn't settle, a run went on by direct minimisation, and any error from FEXCP is that first try's.", "known_errors": "Against measurements, this study's HSE06 values (r²SCAN's at metals) were off on average by 0.32 eV (28.4%) in 55 shifts of atoms at interfaces or defects (with the right sign in 50 of the 51 of 0.3 eV or more), 0.33 eV (12.1%) in 16 shifts between layers (with the right sign in 16 of the 16 of 0.3 eV or more) and 0.42 eV (42% of a typical shift of 1 eV) in 38 lines counted from another element's or from a metal's Fermi level. Our marks are 25% with nine right signs in ten for each of the first two groups, and 0.5 eV for the third. By those, the first misses. Without GeO₂'s values, whose miss led us to change Ge's PAW file, the first group was 0.29 eV (26.6%) off, and the first misses. 49 more measured values have no calculated one. A measured peak's assignment to a bonding is itself often inferred, and some were measured on another shell, as Ga's and Ge's 3d. Of the shifts in the first two groups, Si's 36 were 0.20 eV (10.8%) off; O's 12 were 0.50 eV (32.1%) off. As a test of the frozen core, HSE06's shifts between gas molecules were set against all-electron ΔSCF in PySCF: F 1s was, on average over 9 shifts, 0.05 eV (3%) off, mostly too large; Si 2p was, on average over 5 shifts, 0.26 eV (12%) too large; O 1s was, on average over 15 shifts, 0.02 eV (1%) off. In r²SCAN, a cell of twice the area moved six shifts in three clean stacks by up to 0.04 eV (4% of a shift of 1 eV), and a 4 × 4 mesh of k-points by up to 0.01. A shift between two layers includes this model's interface dipole. Its error can only be judged from the band offsets, which have the functional's own error too. In our DFT code's HSE06 its barrier for holes from amorphous InGaZnO₄ into amorphous SiO₂, as a mean over its interfaces, is 0.48 eV (30%) under one laboratory's measurement. Over this study's defects the size checks average 0.02, 0.03 and 0.07 eV at charges 0, ±1 and ±2 (about 9, 3 and 6% of the initial-state changes), though far-reaching forms have none. At ±3 and ±4, where few have one, the correction for the defect's images averages 0.4 eV (25%). No higher charge has one, so those are the least sure. ", "conventions": "A shift is positive where the binding energy is higher, and counts from a layer's mean line in the clean stack: Si 2p from that of the amorphous SiO₂ and O 1s from that of the amorphous InGaZnO₄. A mean line is that of the layer's regular inner atoms, with their mean initial state and the mean screening of up to three of them. A shift's initial-state part is that of the core's Kohn–Sham level in the ground state, and its final-state part is the rest, which comes from how the hole is screened. Each binding energy is calculated as a difference from the same line in a gas, and put on an absolute scale by the measured F 1s at 694.23 eV in HF (as given in Huang, J. Chem. Theory Comput., 20, 7990, 2024), Si 2p at 107.3 eV in SiH₄ (as given in Ozaki, arXiv:1607.05544, 2016) and O 1s at 539.9 eV in H₂O (as given in Huang, J. Chem. Theory Comput., 20, 7990, 2024). A shift uses no measured value. The valence edge of amorphous InGaZnO₄ is its bulk's, at the layer's middle in the clean stack, in each functional's own bands, and a crystal's includes spin–orbit coupling. Its distance from this cell's last filled level is our DFT code's, with r²SCAN's for PBEsol. A measurement from the Fermi level is higher by that level's height over the edge. An IAO charge is an atom's charge in our DFT code's intrinsic atomic orbitals, in HSE06, without the hole. Atoms keep their numbers in the clean stack. A depth counts from the plane that divides two layers, which an interface's own atoms can lie on either side of. Interface 1 is amorphous InGaZnO₄ under amorphous SiO₂. Interface 2 is amorphous InGaZnO₄ over amorphous SiO₂. Added atoms follow the last. A change is an atom's binding energy with the defect, less its own in the clean stack. Places in Å count from the defect's centre, with z across the layers.", "mean_lines_of_the_clean_stack": [{"line": "O 1s", "layer": "amorphous InGaZnO₄", "inner_atoms": 46, "of_which_a_hole_counts_in_the_mean": 3, "shift_eV": "the zero", "O 1s binding energy from the valence edge of amorphous InGaZnO₄, eV": {"HSE06": 527.93, "r²SCAN": 528.75, "PBEsol": 529.07}, "standard_deviation_of_their_initial_state_shifts_in_PBEsol_eV": 0.33, "slope_of_the_layer's_initial_state_shifts_along_z_in_PBEsol_eV_per_nm": -0.07, "part of the line that is screening by the other layers, in the continuum model, eV": 0.04}, {"line": "Si 2p", "layer": "amorphous SiO₂", "inner_atoms": 18, "of_which_a_hole_counts_in_the_mean": 3, "shift_eV": "the zero", "Si 2p binding energy from the valence edge of amorphous InGaZnO₄, eV": {"HSE06": 100.71, "r²SCAN": 101.47, "PBEsol": 101.47}, "standard_deviation_of_their_initial_state_shifts_in_PBEsol_eV": 0.28, "slope_of_the_layer's_initial_state_shifts_along_z_in_PBEsol_eV_per_nm": -0.48, "part of the line that is screening by the other layers, in the continuum model, eV": -0.09}, {"line": "O 1s", "layer": "amorphous SiO₂", "inner_atoms": 34, "of_which_a_hole_counts_in_the_mean": 3, "shift_eV": {"HSE06": 1.82, "r²SCAN": 1.83, "PBEsol": 1.73}, "O 1s binding energy from the valence edge of amorphous InGaZnO₄, eV": {"HSE06": 529.75, "r²SCAN": 530.58, "PBEsol": 530.8}, "standard_deviation_of_their_initial_state_shifts_in_PBEsol_eV": 0.21, "slope_of_the_layer's_initial_state_shifts_along_z_in_PBEsol_eV_per_nm": -0.48, "part of the line that is screening by the other layers, in the continuum model, eV": -0.09}], "the_same_atoms_in_the_clean_stack": [{"atom": "Si155", "place": "4.5 Å into the amorphous SiO₂ from interface 2", "bonds_angstrom": {"O138": 1.597, "O93": 1.629, "O242": 1.645, "O132": 1.646}, "iao_charge": 1.82, "Si 2p shift, eV": {"HSE06": -0.21, "r²SCAN": -0.21, "PBEsol": -0.21}, "parts_of_PBEsol's_shift_eV": {"initial_state": -0.18, "final_state": -0.03}}, {"atom": "Si167", "place": "6.1 Å into the amorphous SiO₂ from interface 2", "bonds_angstrom": {"O213": 1.62, "O132": 1.63, "O203": 1.659, "O229": 1.665}, "iao_charge": 1.82, "Si 2p shift, eV": {"HSE06": 0.19, "r²SCAN": 0.17, "PBEsol": 0.17}, "parts_of_PBEsol's_shift_eV": {"initial_state": 0.21, "final_state": -0.04}}, {"atom": "O138", "place": "4.4 Å into the amorphous SiO₂ from interface 2", "bonds_angstrom": {"Si155": 1.597, "Si165": 1.607}, "bond_angles_degrees": [140], "iao_charge": -0.92, "O 1s shift, eV": {"HSE06": 1.81, "r²SCAN": 1.81, "PBEsol": 1.73}, "parts_of_PBEsol's_shift_eV": {"initial_state": -0.24, "final_state": 1.97}}], "with_the_defect": [{"charge": "0", "net_spin_moment_mu_B": 0, "Fermi levels at which our DFT code's HSE06 has it lowest of the charges that stayed at the defect, in eV over the valence edge of amorphous InGaZnO₄ where that layer comes nearest, in a gap of 2.62 eV": [0.0, 2.62], "place": "5.3 Å into the amorphous SiO₂ from interface 2", "new_bonds_angstrom": {"Si155–F247": 1.57, "Si167–F246": 1.57}, "atoms_with_a_hole": [{"atom": "F247", "which": "added", "place": "2.8 Å into the amorphous SiO₂ from interface 2", "bonds_angstrom": {"Si155": 1.574}, "iao_charge": -0.54, "F 1s binding energy from the valence edge of amorphous InGaZnO₄, eV": {"HSE06": 683.94, "r²SCAN": 684.79, "PBEsol": 684.91}}, {"atom": "Si155", "which": "bonded to the added F", "place": "3.7 Å into the amorphous SiO₂ from interface 2", "bonds_angstrom": {"F247": 1.574, "O93": 1.591, "O138": 1.601, "O242": 1.613}, "iao_charge": 1.89, "Si 2p shift, eV": {"HSE06": 0.13, "r²SCAN": 0.11, "PBEsol": 0.08}, "parts_of_PBEsol's_shift_eV": {"initial_state": 0.0, "final_state": 0.08}, "change_eV": {"HSE06": 0.34, "r²SCAN": 0.33, "PBEsol": 0.3}, "parts_of_PBEsol's_change_eV": {"initial_state": 0.18, "final_state": 0.12}}, {"atom": "Si167", "which": "bonded to the added F", "place": "5.8 Å into the amorphous SiO₂ from interface 1", "bonds_angstrom": {"F246": 1.573, "O213": 1.611, "O229": 1.622, "O203": 1.644}, "iao_charge": 1.9, "Si 2p shift, eV": {"HSE06": 0.39, "r²SCAN": 0.38, "PBEsol": 0.35}, "parts_of_PBEsol's_shift_eV": {"initial_state": 0.17, "final_state": 0.18}, "change_eV": {"HSE06": 0.2, "r²SCAN": 0.2, "PBEsol": 0.18}, "parts_of_PBEsol's_change_eV": {"initial_state": -0.03, "final_state": 0.21}}, {"atom": "O138", "which": "2.3 Å from the defect's centre", "place": "3.8 Å into the amorphous SiO₂ from interface 2", "bonds_angstrom": {"Si155": 1.601, "Si165": 1.624}, "bond_angles_degrees": [131], "iao_charge": -0.92, "O 1s shift, eV": {"HSE06": 2.15, "r²SCAN": 2.15, "PBEsol": 2.02}, "parts_of_PBEsol's_shift_eV": {"initial_state": 0.11, "final_state": 1.91}, "change_eV": {"HSE06": 0.35, "r²SCAN": 0.34, "PBEsol": 0.29}, "parts_of_PBEsol's_change_eV": {"initial_state": 0.35, "final_state": -0.06}}], "near_atoms_angstrom": {"O242": [0.21, 1.42, 0.2], "Si155": [-0.31, 0.88, 1.62], "O229": [1.95, -0.4, -0.15], "Si147": [1.79, 1.23, -0.06], "O138": [-1.71, 0.12, 1.51], "F246": [0.37, -1.1, -2.11], "O93": [0.81, 0.09, 2.42], "Si167": [1.82, -1.26, -1.52], "O196": [0.6, -2.4, 1.9], "F247": [-0.44, 2.17, 2.52], "O117": [2.57, 2.01, 1.12], "Si165": [-3.23, 0.61, 1.81], "O213": [2.07, -2.84, -1.33], "O203": [2.88, -0.55, -2.56], "O211": [-3.08, 2.17, 2.21], "O232": [-1.92, 4.15, 0.93], "Si173": [-2.53, 3.69, 2.35], "O201": [-1.43, 4.09, 3.49], "O210": [1.19, -3.07, -4.84], "O137": [-0.78, 2.4, 5.44], "Si161": [-1.42, 3.89, 5.08]}, "PBEsol's initial-state changes of the near atoms' lines, with no hole, eV": {"O242 1s": 0.26, "Si155 2p": 0.18, "O229 1s": 0.14, "Si147 2p": 0.11, "O138 1s": 0.35, "O93 1s": 0.2, "Si167 2p": -0.03, "O196 1s": -0.08, "O117 1s": -0.17, "Si165 2p": 0.24, "O213 1s": 0.01, "O203 1s": 0.07, "O211 1s": 0.08, "O232 1s": 0.11, "Si173 2p": 0.13, "O201 1s": -0.25, "O210 1s": 0.05, "O137 1s": 0.04, "Si161 2p": -0.16}}], "agreement_of_the_functionals_on_the_changes": {"margin": 0.1, "all methods": {"on_each_atom's_sign": {"agree": 3, "disagree": 0}, "on_each_pair's_order": {"agree": 2, "disagree": 0, "too_close_to_tell": 1}}, "r²SCAN against HSE06": {"on_each_atom's_sign": {"agree": 3, "disagree": 0}, "on_each_pair's_order": {"agree": 2, "disagree": 0, "too_close_to_tell": 1}, "mean_difference": -0.00667, "mean_absolute_difference_as_percent_of_the_mean_size": 2.2, "mean_absolute_difference_in_changes_between_atoms_as_percent_of_their_mean_size": null}, "PBEsol against HSE06": {"on_each_atom's_sign": {"agree": 3, "disagree": 0}, "on_each_pair's_order": {"agree": 2, "disagree": 0, "too_close_to_tell": 1}, "mean_difference": -0.04, "mean_absolute_difference_as_percent_of_the_mean_size": 13.5, "mean_absolute_difference_in_changes_between_atoms_as_percent_of_their_mean_size": null}}, "median minutes for one hole on 32 CPUs, with each functional starting from the last one's orbitals": {"PBEsol": 6.4, "r²SCAN": 6.8, "HSE06": 68.7}, "run_times": ["single points of the ground state in VASP, in PBEsol, then r²SCAN, then HSE06, 2 runs (245 to 246 atoms): 4,480 to 4,567 s each on 32 vCPUs (AMD EPYC).", "single points with a core hole in VASP, in PBEsol, then r²SCAN, then HSE06, 16 runs (245 to 246 atoms): 3,062 to 5,999 s each on 32 vCPUs (AMD EPYC, Intel Xeon)."]}